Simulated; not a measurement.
{"formula": "NiPt5", "space_group": "C2/m", "property": "orbital make-up of the electronic states", "method": {"name": "r²SCAN, with Löwdin's projections of the states", "program": "our DFT code", "known_error": "In our tests on 61 crystals, our DFT code and VASP agreed within 0.05 eV on a centre and 1 point on a share nine times in ten, but another choice of orbitals often changes a share by 10 to 60% of itself, and typically moves a centre by 0.1 eV, or by 0.3 for an early metal's d and 0.7 for a metal's p."}, "notes": ["Our DFT code projects the states on free atoms' orbitals, made orthogonal by Löwdin's method, and our own script averages over energy, so counts and shares are approximate.", "A shell's centre is the mean energy of the middle 80% of its filled states, over all its element's atoms, and its marks are the means around their 10% and 90% points. Its count includes its share of the bonds, so a formally empty shell has one too.", "Energies are from the Fermi level, and states are counted down to −12 eV. A shell may have gaps between its marks, so its centre is a mean and needn't be a level. Weight in a distant band can pull a mark far out, and the centre too.", "Densities of states are of both spins, and are converged to about 5%, except beside narrow peaks and in dips. Those at the Fermi level are averaged over about 0.1 eV, so beside a steep edge they take in its tail.", "The rest of the states lies in shells that aren't named, such as most elements' outer s, or in no orbital, as between the atoms. Most metals' empty p shells aren't projected on, so their neighbours' counts and shares take in part of that weight.", "These states are calculated without spin–orbit coupling, which would split Pt 5d.", "The remaining notes are on the crystal's structure and ground state.", "r²SCAN can give a metal moments that are too large, or that the real one lacks, and can choose the wrong order."], "caution": "The crystal's structure or ground state is in some doubt; see the notes after the results.", "structure": {"cell": {"a": 4.778, "b": 8.291, "c": 4.737, "beta": 109.5}, "sites": [["Ni", "2a", 0, 0, 0], ["Pt", "2d", 0, 0.5, 0.5], ["Pt", "4g", 0, 0.334, 0], ["Pt", "4h", 0, 0.1634, 0.5]], "relaxed_in": "r²SCAN", "starting_structure": "a calculated one from the Alexandria database"}, "values": {"filled_shells": {"Ni 3d": {"electrons_per_atom": 8.6, "centre_eV": -2.34, "lower_mark_eV": -4.4, "upper_mark_eV": -0.7}, "Pt 5d": {"electrons_per_atom": 9.0, "centre_eV": -3.49, "lower_mark_eV": -6.2, "upper_mark_eV": -0.7}}, "states_at_the_fermi_level_per_eV_per_atom": 1.05, "mean_states_per_eV_per_atom_in_ranges_from_the_fermi_level": {"−1.5 to 0 eV": 1.31, "−0.3 to 0 eV": 1.29, "0 to 0.3 eV": 0.96, "0 to 1.5 eV": 0.6}, "shares_at_the_fermi_level_percent": {"Pt 5d": 81, "Ni 3d": 13, "the rest": 6}, "states_at_the_fermi_level_per_eV_per_atom_of_its_element": {"Ni 3d": 0.84, "Pt 5d": 1.03}}, "ground_state": {"method": "r²SCAN", "program": "our DFT code", "energy_above_hull_meV_per_atom": 21, "magnetic_order": "ferromagnetic"}, "notes_on_the_results": {"notes": ["Within 1.5 eV of the Fermi level the density of states, per eV and atom and averaged over about 0.1 eV, is highest (1.40) at the lower end of that range. Within 1.5 eV of the Fermi level it is lowest (0.28) at the upper end of that range.", "The remaining notes are on the crystal's structure and ground state.", "Another structure of this formula, one from Alexandria in space group Cmmm, lies 21 meV per atom below the crystal."]}, "run_times": {"this_property": ["Our DFT code, r²SCAN single point with density of states (6 atoms, 648 k-points, 4,335-point k-mesh for the density of states, spin-polarised): 4.1 min on 16 vCPUs (AMD EPYC).", "Our DFT code, r²SCAN single point with density of states (6 atoms, 2,352 k-points, 4,335-point k-mesh for the density of states, spin-polarised): 2.9 min on 32 vCPUs (AMD EPYC).", "Our DFT code, r²SCAN single point with density of states, with its SCF unconverged (6 atoms, 2,352 k-points, 4,335-point k-mesh for the density of states, spin-polarised): 4.8 min on 16 vCPUs (AMD EPYC).", "Together these used 3.9 vCPU-hours."]}}